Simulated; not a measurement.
{"formula": "La2O3", "space_group": "Ia-3", "property": "relaxed structure and ground state", "method": {"name": "PBEsol", "program": "VASP 6.6.1", "in_general": "The crystal is relaxed with density functional theory in VASP, a plane-wave PAW code, using PBEsol, a GGA functional, with spin. DFT starts from a learned potential's guess (PET-MAD or PET-OMat) where that lies near the starting structure, and from the starting structure too where the guess goes far. A few collinear magnetic orders are tried wherever a moment survives, and the relaxation keeps the starting symmetry unless such an order lowers it. All this is at 0 K, for perfectly ordered crystals, without zero-point energy, spin–orbit coupling, a Hubbard U or long-range dispersion forces. VASP gives the energies, forces and stresses, and our own optimiser moves the atoms and the cell, with the stress corrected for the finite cutoff."}, "values": {"volume_Å3_per_atom": 17.92, "density_g_per_cm3": 6.04, "formation_energy_eV_per_atom": -3.474, "band_gap_eV": 3.43, "least_direct_gap_eV": 3.59, "magnetic_order": "none"}, "structure": {"cell": {"a": 11.275}, "sites": [["La", "8a", 0, 0, 0], ["La", "24d", 0.2789, 0, 0.25], ["O", "48e", 0.1025, 0.1388, 0.6285]], "relaxed_in": "PBEsol", "starting_structure": "a calculated one from the Materials Project", "before_relaxation": {"space_group": "Ia-3", "cell": {"a": 11.36}, "sites": [["La", "8a", 0, 0, 0], ["La", "24d", 0.2785, 0, 0.25], ["O", "48e", 0.1021, 0.1395, 0.6283]]}}, "measured": ["Measured at an unlisted temperature: a = 11.420 Å (Bommer, Zeitschrift für anorganische und allgemeine Chemie 241, 273, 1939; COD 1537842). Cells that old were often given in kX units, and so may be 0.2% too short. The relaxed volume is 3.8% smaller. Only the cell is compared, since that entry's coordinates are uncertain."], "notes_on_the_results": {"notes": ["Relaxed La₂O₃: space group Ia-3, 40 atoms in the primitive cell, 17.92 Å³ per atom, 6.04 g/cm³", "Neighbours: La1 has 6 O at 2.43 Å [LaO₆ octahedron, angles 78 to 102°]. La2 has 6 O (2 at 2.39, 2 at 2.41 and 2 at 2.47 Å). O has 4 La at 2.39 to 2.47 Å. The shortest La–La distance is 3.76 Å.", "Formation energy: −3.474 eV per atom, from double hcp La (space group P6_3/mmc) and O₂ molecules.", "Magnetism: no moments survive from a start with parallel spins.", "Band gap (PBEsol): 3.43 eV, indirect, from H to Γ. The least direct gap is 3.59 eV, at Γ."]}, "run_times": {"this_calculation": ["The learned potential PET-MAD, first guess at the structure, which DFT may not use (40 atoms): 15 s on 4 vCPUs (AMD EPYC).", "VASP, PBEsol single point, 2 runs (40 atoms): 3.1 min (2×2×2 k-mesh, spin-polarised, light settings) and 3.3 min (3×3×3 k-mesh) on 32 vCPUs (Intel Xeon).", "The learned potential PET-OMat, finite-difference Hessian to precondition DFT's relaxation (40 atoms): 10 s on 4 vCPUs (Intel Xeon).", "VASP, PBEsol relaxation (40 atoms, 2×2×2 k-mesh, 3 steps): 5.7 min on 32 vCPUs (Intel Xeon).", "VASP, PBEsol single point with band energies (40 atoms, 3×3×3 k-mesh, bands at 59 k-points): 44 min on 32 vCPUs (AMD EPYC).", "Together these used 30 vCPU-hours."]}}